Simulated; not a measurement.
{"reaction": "[Cu(H₂O)₆]²⁺ + C₄H₄O₆²⁻ ⇌ [Cu(C₄H₄O₆)(H₂O)₃] + 3 H₂O", "what": "Binding of C₄H₄O₆²⁻, to give Cu(II) with 1 × L-tartrate, at a net charge of 0", "ligand": {"name": "L-tartrate", "as_a_neutral_molecule": "C₄H₆O₆", "SMILES_without_its_movable_protons,_and_with_its_donors_numbered": "[O-:2]C(=[O:3])[C@H]([O-:1])[C@@H]([O-:6])C([O-:4])=[O:5]"}, "about": "An equilibrium in water at 25 °C and infinite dilution, of the sort that decides what wet etches, cleans and polishes dissolve and keep in solution. A complex here has one central atom, and is given in its lowest form found, with whatever number of bound waters that has. Ions and ligands are crossed to fill series, so many of these species would really precipitate, polymerise or react further, or form too slowly to be seen, and none of that is considered.", "series": ["Binding of C₄H₄O₆²⁻, to give M(II) with 1 × L-tartrate, at a net charge of 0", "Binding of L, with a charge of −2, to give Cu(II) with 1 × L, at a net charge of 0", "Binding of C₄H₄O₆²⁻, to give Cu(II) with n × L-tartrate, at a net charge of +2 − 2n"], "method": {"solvent": "There are two models of the water, both inside a continuum. The fuller one gives each solute 12 explicit outer waters, beyond any that are bound to its centre. The other has no outer waters. The continuum has no hydrogen bonds, and hydrates small or highly charged ions too weakly, so without outer waters a reaction that neutralises charge is often too favourable by many powers of ten.", "structures": "The learned potential OrbMol-v2, with a cheap continuum and corrections from DFT, searched the number of bound waters, the donors, the protons' places, the shape and the conformation. The lowest forms were then relaxed in B3LYP-D4 by PySCF, in C-PCM water with SMD's radii, with def2-SVP on H to F, def2-TZVP on heavier atoms (less the main groups' f functions), and diffuse functions on N, chalcogens and halogens. They were ranked by their free energy in ωB97M-V, the main method, less 8 kJ/mol for each bound water, which is our estimate of its gain from outer waters. The lowest was given outer waters, as were any close second and any likely form with one or two more bound waters, which may last only among outer ones. The lowest of those was then taken, by that method and the potential's vibrations, or by DFT's own where those were in doubt. It's used in every method. The model with no outer waters uses the form from which that cluster was begun, which needn't be its own lowest. Except under its clusters, a species is described below as it is with no outer waters.", "outer_waters": "The learned potential searched about 250 arrangements of the outer waters on that form, and B3LYP-D4 relaxed the whole of the likeliest cluster in which the solute keeps its protons and ligands. Its vibrations are from one-sided differences of DFT's forces, less the potential's estimate of their anharmonic error. A solute X has the chemical potential of X(H₂O)₁₂, less that of (H₂O)₁₂ at a twelfth of the liquid's concentration. One minimum so stands for the liquid's many arrangements. Bound waters may come off as it relaxes, which leaves more than 12 outer ones, and those further ones are subtracted at water's own chemical potential. The solute's conformation isn't searched again among the waters, so it may keep an inner hydrogen bond that they would really open. A free ligand, or an ion with only water's ligands, usually has the mean of two or three independent searches. Any CCSD(T) value with outer waters is ωB97M-V's, plus what CCSD(T) changes in the reaction without them, in which each proton is for this counted as H₃O⁺ less H₂O. There is none if a species has another form among the waters.", "free_energies": "All methods share the terms for nuclear motion: a rigid rotor with B3LYP-D4's unscaled harmonic vibrations, from differences of its forces, with Grimme's free-rotor entropy for modes under about 100 cm⁻¹. Small imaginary wavenumbers, which waters' nearly free turns often give, count as real. The terms include the spin's multiplicity and the symmetry number, which for a complex and its clusters is that of its donors on the nearest ideal polyhedron, halved if it's chiral and its ligand isn't. A linear complex has the whole molecule's, if that is larger. Other forms, conformers and orbital degeneracy aren't counted. Solutes are at 1 mol/L, and water is the pure liquid.", "energies": "Final energies are single points by PySCF, in the def2-TZVPD basis with density fitting, in SMD's continuum of water at 25 °C, with SMD18's radii for Br and I and at least 2 Å for each metal. Elements past Kr have def2's scalar-relativistic core potentials, and there is no other relativity, no spin–orbit coupling and no counterpoise correction. The second continuum is C-PCM, with 1.2 times the van der Waals radii (1.32 Å for H, and at least 2.4 Å for metals) and no surface tensions. The values in a vacuum are on the same structures. There most ions with two or more negative charges don't bind their last electrons, which only the basis holds in. Open shells are unrestricted. Several fillings of the centre's open shell were tried where its levels lie close.", "water": "With outer waters, a water molecule's chemical potential is the step from (H₂O)₁₂ to (H₂O)₁₃, by the means of about 16 searches of each. Without them, it's that of one molecule in the continuum, at 55.34 mol/L.", "properties": "Charges, spins and Wiberg's bond orders are of ωB97M-V's orbitals in SMD, in intrinsic atomic orbitals that are built on the free atoms' Hartree–Fock orbitals. The frontier levels are that calculation's too, where the lowest empty one is often a diffuse state, and the dipole is about the centre of mass.", "tests": "Of 464 species that were searched again with twice the starts, 13 came out over 14 kJ/mol lower with outer waters, which is 2.5 powers of ten in a constant, and 13 as much higher. The largest fall was 25 kJ/mol. Of 925 searches of outer waters on ions that had several, 1 ended over 25 kJ/mol above their middle one, or the lower of two. Such a stray is left out, but wouldn't be noticed in a complex with a ligand, which nearly always has only one. In 189 reactions with no outer waters, ωB97M-V/def2-QZVPPD was 2.9 kJ/mol from the main method on average (4.2% of their free energies' mean size). In 189 reactions with no outer waters, ωB97M-V by Psi4 was 0.9 kJ/mol from the main method on average (1.3% of their free energies' mean size).", "runs": "The runs below include those on rival forms, whose warnings needn't apply to the forms that are used."}, "results": [{"model": "with 12 outer waters", "equation": "[Cu(H₂O)₆]²⁺ + C₄H₄O₆²⁻ ⇌ [Cu(C₄H₄O₆)(H₂O)₃] + 3 H₂O", "known_error": "Against 553 binding constants that were measured, or follow from measured constants, ωB97M-V's values with 12 outer waters were 2.5 powers of ten off on average (50% of their mean size), with a mean error of +1.8. The other methods' average misses were: PBE0-D3(BJ) 3.3, r²SCAN-D4 2.9, CCSD(T) 2.5 (on 131). Between like-charged cases that differ only in the ion or the ligand, the 2741 changes were off by 67% of their measured mean size, and 92% of the 1754 of a power of ten or more had the right sign. Within one oxidation state, the 2708 changes were off by 67% of their measured mean size, and 92% of the 1736 of a power of ten or more had the right sign. The check of ωB97M-V, whose marks were 2 powers of ten, 50% and 85%, was missed. For the 80 with a ligand that we class, like this one, as binding by three or more donors, the mean error was +6.2, with a standard deviation of 4.0. For the 77 with this case's charges, the mean error was +2.1, with a standard deviation of 2.1. For the 59 with this ion, the mean error was +2.8, with a standard deviation of 2.0. For the 13 with this ligand, the mean error was +1.7, with a standard deviation of 2.1.", "scatter": "Independent searches of one solute's outer waters scatter by about 6 kJ/mol, which here is a standard deviation of about 1.3 in the value.", "log₁₀ K of binding": {"ωB97M-V": 9.8, "PBE0-D3(BJ)": 10.8, "r²SCAN-D4": 11.5}, "agreement": "The 3 methods agree in sign, and span 1.7, or 17% of ωB97M-V's value. They share the structures and the model of the water, whose errors aren't in that spread."}, {"model": "with no outer waters", "equation": "[Cu(H₂O)₆]²⁺ + C₄H₄O₆²⁻ ⇌ [Cu(C₄H₄O₆)(H₂O)₃] + 3 H₂O", "known_error": "Against 553 binding constants that were measured, or follow from measured constants, ωB97M-V's values with no outer waters were 9.3 powers of ten off on average (185% of their mean size), with a mean error of +9.3. The other methods' average misses were: PBE0-D3(BJ) 10.0, r²SCAN-D4 10.1, LC-ωPBE-D3(BJ) 10.4, CCSD(T) 9.1 (on 188). Between like-charged cases that differ only in the ion or the ligand, the 2741 changes were off by 121% of their measured mean size, and 93% of the 1754 of a power of ten or more had the right sign. Within one oxidation state, the 2708 changes were off by 120% of their measured mean size, and 93% of the 1736 of a power of ten or more had the right sign. The check of ωB97M-V, whose marks were 2 powers of ten, 50% and 85%, was missed. For the 80 with a ligand that we class, like this one, as binding by three or more donors, the mean error was +16.8, with a standard deviation of 9.9. For the 77 with this case's charges, the mean error was +10.2, with a standard deviation of 3.4. For the 59 with this ion, the mean error was +9.6, with a standard deviation of 5.4. For the 13 with this ligand, the mean error was +6.7, with a standard deviation of 3.4.", "log₁₀ K of binding": {"ωB97M-V": 13.5, "PBE0-D3(BJ)": 13.8, "r²SCAN-D4": 14.6, "LC-ωPBE-D3(BJ)": 14.9}, "agreement": "The 4 methods agree in sign, and span 1.4, or 10% of ωB97M-V's value. They share the structures and the model of the water, whose errors aren't in that spread.", "in_another_continuum": {"ωB97M-V in C-PCM": 19.2}}], "free_energy's_parts_kJ_per_mol": {"ωB97M-V energy in a vacuum": -1423.4, "ωB97M-V SMD solvation": 1383.9, "B3LYP-D4 nuclear motion, with spin and symmetry": -37.7, "total with no outer waters": -77.2, "ωB97M-V change to the model with outer waters": 21.2, "total with 12 outer waters": -56.0}, "species": [{"species": "[Cu(H₂O)₆]²⁺", "spin": "doublet", "spins_tried": ["doublet"], "ωB97M-V_⟨S²⟩": 0.751, "coordination_number": 6, "shape": "octahedral", "bonds_to_the_centre": [{"donor": "H₂O", "B3LYP-D4_lengths_Å": [2.022, 2.025, 2.027, 2.028, 2.302, 2.309], "ωB97M-V_bond_orders": [0.18, 0.18, 0.18, 0.18, 0.07, 0.07]}], "ωB97M-V_charges_e": {"Cu": 1.49, "H₂O, on average": 0.09}, "ωB97M-V_spin_on_the_centre": 0.81, "most_positive_proton": {"on": "O", "ωB97M-V_charge_e": 0.442, "B3LYP-D4_bond_length_Å": 0.973}, "ωB97M-V_levels_eV": {"highest filled": -11.1, "lowest empty": -1.126}, "ωB97M-V_dipole_D": 3.8, "ωB97M-V_SMD_solvation_energy_kJ_per_mol": -919.8, "B3LYP-D4_zero_point_energy_kJ_per_mol": 385.2, "B3LYP-D4_symmetric_stretch_of_the_bonds_to_the_centre_cm⁻¹": 373, "symmetry_number": 24, "searched": {"relaxations by the learned potential": 264, "constitutions ranked by DFT": 8, "forms that DFT began to relax": 6}, "other_forms": [{"form": "[Cu(H₂O)₅]²⁺", "spin": "doublet", "shape": "square pyramidal", "donors": {"H₂O": 5}, "free_energy_above_it_with_no_outer_waters_kJ_per_mol": {"ωB97M-V": 5.5, "PBE0-D3(BJ)": 2.9, "r²SCAN-D4": 5.8, "LC-ωPBE-D3(BJ)": -0.2}}, {"form": "[Cu(H₂O)₄]²⁺", "spin": "doublet", "shape": "square planar", "donors": {"H₂O": 4}, "free_energy_above_it_with_no_outer_waters_kJ_per_mol": {"ωB97M-V": 33.1, "PBE0-D3(BJ)": 29.0, "r²SCAN-D4": 35.6, "LC-ωPBE-D3(BJ)": 23.6}}], "its_clusters_with_outer_waters": [{"hydrogen_bonds_given_to_the_outer_waters": 12, "hydrogen_bonds_taken_from_them": 5, "ωB97M-V_charge_on_them_e": 0.58, "B3LYP-D4_bonds_to_the_centre_Å": {"H₂O": [2.018, 2.023, 2.03, 2.035, 2.403, 2.435]}, "ωB97M-V_chemical_potential_less_that_with_no_outer_waters_kJ_per_mol": -25.5}, {"hydrogen_bonds_given_to_the_outer_waters": 12, "hydrogen_bonds_taken_from_them": 4, "ωB97M-V_charge_on_them_e": 0.6, "B3LYP-D4_bonds_to_the_centre_Å": {"H₂O": [1.963, 1.994, 2.066, 2.082, 2.33, 2.508]}, "ωB97M-V_chemical_potential_less_that_with_no_outer_waters_kJ_per_mol": -27.8}, {"hydrogen_bonds_given_to_the_outer_waters": 12, "hydrogen_bonds_taken_from_them": 4, "ωB97M-V_charge_on_them_e": 0.62, "B3LYP-D4_bonds_to_the_centre_Å": {"H₂O": [2.004, 2.019, 2.022, 2.033, 2.425, 2.428]}, "ωB97M-V_chemical_potential_less_that_with_no_outer_waters_kJ_per_mol": -25.9}]}, {"species": "C₄H₄O₆²⁻", "spin": "singlet", "the_ligands'_movable_protons_are_on": {"alcohol O": 2}, "most_positive_proton": {"on": "O", "ωB97M-V_charge_e": 0.388, "B3LYP-D4_bond_length_Å": 0.979}, "ωB97M-V_most_negative_donor's_charge_e": -0.76, "ωB97M-V_levels_eV": {"highest filled": -9.441, "lowest empty": 1.04}, "ωB97M-V_dipole_D": 1.06, "ωB97M-V_SMD_solvation_energy_kJ_per_mol": -818.2, "B3LYP-D4_zero_point_energy_kJ_per_mol": 233.3, "symmetry_number": 2, "searched": {"relaxations by the learned potential": 220, "constitutions ranked by DFT": 2, "forms that DFT began to relax": 2}, "its_clusters_with_outer_waters": [{"hydrogen_bonds_given_to_the_outer_waters": 0, "hydrogen_bonds_taken_from_them": 10, "ωB97M-V_charge_on_them_e": -0.6, "ωB97M-V_chemical_potential_less_that_with_no_outer_waters_kJ_per_mol": -13.2}, {"hydrogen_bonds_given_to_the_outer_waters": 0, "hydrogen_bonds_taken_from_them": 9, "ωB97M-V_charge_on_them_e": -0.59, "ωB97M-V_chemical_potential_less_that_with_no_outer_waters_kJ_per_mol": -13.2}, {"hydrogen_bonds_given_to_the_outer_waters": 0, "hydrogen_bonds_taken_from_them": 9, "ωB97M-V_charge_on_them_e": -0.6, "ωB97M-V_chemical_potential_less_that_with_no_outer_waters_kJ_per_mol": -10.6}]}, {"species": "[Cu(C₄H₄O₆)(H₂O)₃]", "spin": "doublet", "spins_tried": ["doublet"], "ωB97M-V_⟨S²⟩": 0.752, "coordination_number": 6, "shape": "octahedral", "opposite_each_other": ["H₂O and alcohol OH of C₄H₄O₆", "H₂O and carboxyl O of C₄H₄O₆", "H₂O and carboxyl O of C₄H₄O₆"], "bonds_to_the_centre": [{"donor": "carboxyl O of C₄H₄O₆", "B3LYP-D4_lengths_Å": [1.973, 1.976], "ωB97M-V_bond_orders": [0.24, 0.22]}, {"donor": "alcohol OH of C₄H₄O₆", "B3LYP-D4_lengths_Å": [2.377], "ωB97M-V_bond_orders": [0.05]}, {"donor": "H₂O", "B3LYP-D4_lengths_Å": [2.042, 2.049, 2.336], "ωB97M-V_bond_orders": [0.16, 0.16, 0.07]}], "ωB97M-V_charges_e": {"Cu": 1.43, "C₄H₄O₆": -1.65, "H₂O, on average": 0.08}, "ωB97M-V_spin_on_the_centre": 0.77, "the_ligands'_movable_protons_are_on": {"alcohol O, bound to the centre": 1, "alcohol O": 1}, "most_positive_proton": {"on": "O", "ωB97M-V_charge_e": 0.439, "B3LYP-D4_bond_length_Å": 0.972}, "ωB97M-V_levels_eV": {"highest filled": -9.766, "lowest empty": -0.571}, "ωB97M-V_dipole_D": 22.55, "ωB97M-V_SMD_solvation_energy_kJ_per_mol": -261.7, "B3LYP-D4_zero_point_energy_kJ_per_mol": 433.5, "symmetry_number": 1, "searched": {"relaxations by the learned potential": 792, "constitutions ranked by DFT": 96, "forms that DFT began to relax": 11}, "other_forms": [{"form": "[Cu(C₄H₄O₆)(H₂O)₄]", "spin": "doublet", "shape": "square pyramidal", "donors": {"carboxyl O of C₄H₄O₆": 1, "H₂O": 4}, "the_ligands'_movable_protons_are_on": {"alcohol O": 2}, "free_energy_above_it_with_no_outer_waters_kJ_per_mol": {"ωB97M-V": 18.2, "PBE0-D3(BJ)": 12.6, "r²SCAN-D4": 11.2, "LC-ωPBE-D3(BJ)": 21.3}}, {"form": "[Cu(C₄H₄O₆)(H₂O)₂]", "spin": "doublet", "shape": "square pyramidal", "donors": {"carboxyl O of C₄H₄O₆": 2, "alcohol OH of C₄H₄O₆": 1, "H₂O": 2}, "the_ligands'_movable_protons_are_on": {"alcohol O, bound to the centre": 1, "alcohol O": 1}, "free_energy_above_it_with_no_outer_waters_kJ_per_mol": {"ωB97M-V": 4.5, "PBE0-D3(BJ)": 1.0, "r²SCAN-D4": 2.8, "LC-ωPBE-D3(BJ)": -1.5}}], "B3LYP-D4_harmonic_wavenumbers_cm⁻¹": "22 48 58 69 77 87 94 103 124 148 151 168 177 185 190 221 230 286 296 299 345 363 369 379 386 411 445 449 488 501 512 556 622 632 646 735 772 860 874 964 1041 1081 1119 1201 1224 1314 1320 1342 1382 1412 1446 1577 1580 1584 1625 1653 3003 3101 3649 3738 3741 3766 3770 3811 3813 3844", "B3LYP-D4_atoms_Å": "Cu 0.000 0.000 0.000; O 0.646 1.041 1.547; C 1.841 0.824 1.968; O 2.310 1.312 3.004; C 2.706 -0.134 1.124; O 2.362 -0.070 -0.256; C 2.539 -1.603 1.564; O 3.296 -1.827 2.732; C 1.091 -2.100 1.768; O 0.906 -2.915 2.687; O 0.175 -1.717 0.962; H 3.762 0.132 1.271; H 2.933 -2.208 0.723; O -0.271 1.727 -1.070; O -2.220 0.178 0.704; O -0.479 -1.013 -1.708; H 2.664 0.776 -0.622; H 2.791 -2.481 3.254; H 0.174 1.724 -1.934; H 0.093 2.492 -0.595; H -2.573 -0.691 0.953; H -2.828 0.502 0.021; H -0.559 -1.969 -1.547; H -1.326 -0.745 -2.102", "forms_compared_with_outer_waters": {"about": "Each is from its own search, and as DFT left it. Their free energies are by ωB97M-V and the learned potential's vibrations, and are unsure by about 10 kJ/mol. ", "forms": [{"form": "[Cu(C₄H₄O₆)(H₂O)₃]", "spin": "doublet", "shape": "octahedral", "donors": {"carboxyl O of C₄H₄O₆": 2, "alcohol OH of C₄H₄O₆": 1, "H₂O": 3}, "the_ligands'_movable_protons_are_on": {"alcohol O, bound to the centre": 1, "alcohol O": 1}, "free_energy_kJ_per_mol": 0}, {"form": "[Cu(C₄H₄O₆)(H₂O)₄]", "spin": "doublet", "shape": "square pyramidal", "donors": {"carboxyl O of C₄H₄O₆": 1, "H₂O": 4}, "the_ligands'_movable_protons_are_on": {"alcohol O": 2}, "free_energy_kJ_per_mol": 17}, {"form": "[Cu(C₄H₄O₆)(H₂O)₅]", "spin": "doublet", "shape": "octahedral", "donors": {"carboxyl O of C₄H₄O₆": 1, "H₂O": 5}, "the_ligands'_movable_protons_are_on": {"alcohol O": 2}, "free_energy_kJ_per_mol": 22}]}, "its_clusters_with_outer_waters": [{"hydrogen_bonds_given_to_the_outer_waters": 7, "hydrogen_bonds_taken_from_them": 5, "ωB97M-V_charge_on_them_e": 0.22, "B3LYP-D4_bonds_to_the_centre_Å": {"carboxyl O of C₄H₄O₆": [1.964, 2.004], "alcohol OH of C₄H₄O₆": [2.478], "H₂O": [2.008, 2.028, 2.363]}, "ωB97M-V_chemical_potential_less_that_with_no_outer_waters_kJ_per_mol": -44.6}], "the_first_cluster's_B3LYP-D4_atoms_Å": "Cu 0.000 0.000 0.000; O 0.521 1.047 1.628; C 1.738 1.145 1.993; O 2.101 1.786 3.001; C 2.770 0.396 1.138; O 2.421 0.476 -0.231; C 2.868 -1.092 1.535; O 3.633 -1.200 2.717; C 1.545 -1.870 1.685; O 1.514 -2.760 2.562; O 0.580 -1.652 0.889; H 3.761 0.838 1.320; H 3.386 -1.585 0.689; O -0.316 1.577 -1.203; O -2.158 0.198 0.942; O -0.681 -1.181 -1.502; H 2.424 1.441 -0.465; H 3.284 -1.974 3.196; H -1.129 1.446 -1.747; H -0.389 2.452 -0.739; H -2.386 -0.528 1.573; H -2.950 0.344 0.381; H -1.092 -2.005 -1.119; H -1.394 -0.713 -1.993; O -0.648 -0.080 3.991; H -0.315 0.246 3.130; H -0.797 0.741 4.490; O -0.215 2.826 4.187; H -0.035 3.675 4.616; H 0.646 2.530 3.802; O -1.984 2.747 2.047; H -1.420 2.790 2.855; H -1.978 1.804 1.753; O -4.297 1.050 -0.617; H -4.357 1.951 -0.205; H -5.187 0.669 -0.579; O 2.422 3.194 -0.418; H 2.974 3.434 0.362; H 1.516 3.466 -0.169; O -0.994 -3.886 2.167; H -0.076 -3.568 2.356; H -1.080 -4.748 2.601; O -4.186 3.495 0.582; H -4.962 3.731 1.113; H -3.463 3.337 1.233; O 3.898 3.674 1.916; H 3.360 3.054 2.454; H 3.745 4.546 2.310; O -2.465 0.638 -2.552; H -3.240 0.800 -1.959; H -2.750 0.847 -3.453; O -2.585 -1.692 2.888; H -1.961 -1.155 3.431; H -2.078 -2.504 2.665; O -1.826 -3.375 -0.437; H -1.498 -3.607 0.465; H -1.691 -4.173 -0.969; O -0.317 3.845 0.209; H -0.733 4.627 -0.183; H -0.941 3.524 0.915"}], "run_times": ["a search by a learned potential (OrbMol-v2, with a cheap continuum), with single points by B3LYP-D4 in C-PCM water in PySCF, 2 runs (3 to 19 atoms): 18 to 197 s each on 8 vCPUs (AMD EPYC).", "relaxation of the likeliest forms by B3LYP-D4 in C-PCM water, in PySCF, 2 runs (14 to 19 atoms): 79 to 597 s each on 8 vCPUs (AMD EPYC).", "a search by a learned potential (OrbMol-v2, with a cheap continuum), with single points and forces by B3LYP-D4 in C-PCM water in PySCF (19 atoms): 230 s on 8 vCPUs (AMD EPYC).", "relaxation of the likeliest forms by B3LYP-D4 in C-PCM water, in PySCF (3 atoms): 17 s on 4 vCPUs (AMD EPYC).", "vibrations by B3LYP-D4 in C-PCM water, in PySCF (3 atoms): 5 s on 4 vCPUs (AMD EPYC).", "def2-TZVPD single points in PySCF, in four functionals in SMD water, and in ωB97M-V also in C-PCM and a vacuum, 7 runs (3 to 21 atoms): 11 to 1,540 s each on 4 vCPUs (AMD EPYC, Intel Xeon).", "vibrations by B3LYP-D4 in C-PCM water, in PySCF, 6 runs (13 to 24 atoms): 98 to 1,410 s each on 16 vCPUs (AMD EPYC, Intel Xeon).", "a search of outer waters by a learned potential (OrbMol-v2, with a cheap continuum), 9 runs (50 to 66 atoms): 794 to 1,785 s each on 32 vCPUs (AMD EPYC).", "relaxation with outer waters by B3LYP-D4 in C-PCM water, in PySCF, 6 runs (50 to 55 atoms): 909 to 1,263 s each on 16 vCPUs (AMD EPYC).", "vibrations with outer waters by B3LYP-D4 in C-PCM water, in PySCF, 20 runs (50 to 60 atoms): 1,319 to 2,777 s each on 32 vCPUs (AMD EPYC, Intel Xeon).", "def2-TZVPD single points in PySCF, in three functionals in SMD water, 6 runs (50 to 55 atoms): 1,059 to 1,498 s each on 16 vCPUs (AMD EPYC, Intel Xeon).", "a search by a learned potential (OrbMol-v2, with a cheap continuum), with single points by B3LYP-D4 in C-PCM water in PySCF, 2 runs (14 to 30 atoms): 129 to 758 s each on 16 vCPUs (AMD EPYC).", "relaxation of the likeliest forms by B3LYP-D4 in C-PCM water, in PySCF, 2 runs (24 to 30 atoms): 800 to 1,925 s each on 16 vCPUs (AMD EPYC, Intel Xeon).", "a search by a learned potential (OrbMol-v2, with a cheap continuum), with single points and forces by B3LYP-D4 in C-PCM water in PySCF, 2 runs (30 atoms): 968 to 1,152 s each on 16 vCPUs (AMD EPYC).", "def2-TZVPD single points in PySCF, in four functionals in SMD water, and in ωB97M-V also in C-PCM and a vacuum, 4 runs (24 to 30 atoms): 774 to 1,401 s each on 8 vCPUs (AMD EPYC, Intel Xeon).", "vibrations by B3LYP-D4 in C-PCM water, in PySCF (27 atoms): 827 s on 32 vCPUs (AMD EPYC).", "a search for forms with more bound waters by a learned potential (OrbMol-v2, with a cheap continuum), with single points by B3LYP-D4 in C-PCM water in PySCF (30 atoms): 118 s on 16 vCPUs (AMD EPYC).", "relaxation with outer waters by B3LYP-D4 in C-PCM water, in PySCF, 3 runs (60 to 66 atoms): 1,299 to 2,063 s each on 32 vCPUs (AMD EPYC).", "def2-TZVPD single points in PySCF, in three functionals in SMD water, 3 runs (60 to 66 atoms): 1,952 to 2,353 s each on 32 vCPUs (AMD EPYC)."]}